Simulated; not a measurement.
{"formula": "Sr2LaZn9", "space_group": "R-3m", "property": "relaxed structure and formation energy", "method": {"name": "r²SCAN", "program": "dft", "known_error": "On alloys and other crystals with few anions or none in our tests, it missed measured formation enthalpies by 0.05 eV per atom and volumes by 1.5% on average. Its competing phases and elements may have used any of our builds. Put on one zero, their energies agreed within 0.13 meV per atom in nine of ten, but about one magnetic run in fifty ended in another state."}, "notes": ["A learned potential took the relaxation's first steps, and DFT finished it. No distortion of lower symmetry was looked for, except any that an order of spins or orbitals brings, so the crystal may be unstable against one.", "The hull is built from a list of measured and predicted phases of these elements, in the same method. Most of those were relaxed by a learned potential and then loosely by DFT, which in a few left the potential's cell as it was.", "The states at the Fermi level are averaged over about 0.1 eV.", "A label such as Zn1 counts that element's sites, in the structure's order.", "The formation energy is relative to fcc Sr (ferromagnetic in r²SCAN, unlike the real metal; the moments lower that metal by about 8 meV per Sr atom), double hcp La and hcp Zn.", "Our list of phases has no other structure of this formula, so none was compared."], "structure": {"cell": {"a": 5.603, "c": 26.417}, "sites": [["Sr", "6c", 0, 0, 0.1431], ["La", "3a", 0, 0, 0], ["Zn", "3b", 0, 0, 0.5], ["Zn", "6c", 0, 0, 0.3349], ["Zn", "18h", 0.1652, 0.8348, 0.2544]], "relaxed_in": "r²SCAN", "before_relaxation": {"source": "a calculated one from the Alexandria database", "space_group": "R-3m", "cell": {"a": 5.671, "c": 26.719}, "sites": [["Sr", "6c", 0, 0, 0.1426], ["La", "3a", 0, 0, 0], ["Zn", "3b", 0, 0, 0.5], ["Zn", "6c", 0, 0, 0.3353], ["Zn", "18h", 0.1647, 0.8353, 0.2542]]}}, "values": {"formation_energy_eV_per_atom": -0.239, "energy_above_hull_meV_per_atom": 62, "cohesive_energy_eV_per_atom": 1.97, "band_gap_eV": 0.0, "states_at_fermi_level_per_eV_per_atom": 0.47, "unenhanced_sommerfeld_coefficient_mJ_per_K2_per_mol_of_atoms": 1.1, "density_g_per_cm3": 6.26, "volume_Å3_per_atom": 19.95, "magnetic_order": "none", "dimensions_of_bonding": 3, "is_polar": false, "nearest_neighbours_Å": {"Zn–Zn": 2.61, "La–Zn": 3.23, "Sr–Zn": 3.27}, "neighbours": {"Sr": "12 Zn (6 at 3.27, 3 at 3.29 and 3 at 3.35 Å), 3 Sr at 3.47 Å and 1 La at 3.78 Å", "La": "18 Zn (6 at 3.23 and 12 at 3.49 Å) and 2 Sr at 3.78 Å", "Zn1": "6 Zn at 2.83 Å and 6 Sr at 3.29 Å [icosahedron]", "Zn2": "9 Zn (3 at 2.61, 3 at 2.66 and 3 at 3.24 Å) and 3 La at 3.23 Å", "Zn3": "7 Zn at 2.61 to 2.83 Å, 3 Sr (2 at 3.27 and 1 at 3.35 Å) and 2 La at 3.49 Å [icosahedron]"}, "lowest_mixture_of_other_formulas": [{"formula": "LaZn4", "space_group": "Cmcm", "share_of_atoms": 0.417, "formation_energy_eV_per_atom": -0.372, "structure_is_from": "the Materials Project"}, {"formula": "SrZn2", "space_group": "Imma", "share_of_atoms": 0.417, "formation_energy_eV_per_atom": -0.246, "structure_is_from": "the Materials Project"}, {"formula": "SrZn5", "space_group": "Pnma", "share_of_atoms": 0.167, "formation_energy_eV_per_atom": -0.26, "structure_is_from": "the Materials Project"}], "energy_above_that_mixture_meV_per_atom": 62}, "notes_on_the_results": {"notes": ["No lower state came from starting with parallel spins."]}, "run_times": {"relaxation_and_ground_state": ["The learned potential PET-MAD, first guess at the structure, which DFT may not use (12 atoms): 15 s on 4 vCPUs (AMD EPYC).", "r²SCAN single point, 5 runs (12 atoms): from 9 s (196 k-points, light settings) to 15 s (196 k-points, spin-polarised, light settings) on 4 vCPUs (AMD EPYC), summing to 66 s.", "r²SCAN relaxation, 2 runs (12 atoms, 5 steps): 10 s (196 k-points) and 13 s (392 k-points) on 16 vCPUs (AMD EPYC).", "r²SCAN single point with band energies (12 atoms, 196 k-points, bands at 98 k-points): 14 s on 16 vCPUs (AMD EPYC).", "Together these used 15 vCPU-minutes."]}}